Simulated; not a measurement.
{"formula": "Tl2CeAg2Se4", "space_group": "C2/m", "property": "spin–orbit splittings at the band edges", "method": {"name": "r²SCAN with spin–orbit coupling", "program": "dft", "known_error": "In our tests on 11 semiconductors with no atom heavier than tellurium, r²SCAN's split-off energies were typically 5% under the measured ones (in Carrier and Wei, arXiv:cond-mat/0403409), while its gaps are usually too narrow, and its spin splittings have had only one test against measurement (Sakano et al., arXiv:1205.3005)."}, "notes": ["The bands, and so the gap, were made self-consistent with spin–orbit coupling, with no atom moved.", "The crystal has an inversion, which with time reversal keeps every level twofold, so no band's spins are split.", "Coordinates of k are in the reciprocal axes of the conventional cell.", "The remaining notes are on the crystal's structure and ground state.", "r²SCAN leaves the 4f electron of trivalent Ce at the Fermi level, which can make an insulator a metal. A partly filled 4f shell has several states in r²SCAN, and a calculation can end in one that is up to 0.1 eV per atom above the lowest.", "r²SCAN+rVV10 puts Cu's and Ag's filled d levels too high, so such a compound's gap is typically 0.6 to 1.1 eV too narrow, and can close.", "With spin–orbit coupling a gap in r²SCAN+rVV10 is usually too narrow, so it needn't be nearer the real one than the gap without."], "caution": "The crystal's structure or ground state is in some doubt; see the notes after the results.", "values": {"r²SCAN_gap_without_the_coupling_eV": 0.56, "r²SCAN_gap_with_the_coupling_eV": 0.45, "valence_top_at": "Γ", "conduction_bottom_at": "near k = (0, 0.5, 0)", "valence_spin_splitting_meV": 0, "valence_spin_splitting_coefficient_α_eV_Å": 0, "conduction_spin_splitting_meV": 0, "conduction_spin_splitting_coefficient_α_eV_Å": 0}, "structure": {"cell": {"a": 15.262, "b": 4.242, "c": 7.846, "beta": 111.05}, "sites": [["Tl", "4i", 0.1356, 0, 0.5741], ["Ag", "4i", 0.3177, 0, 0.0135], ["Ce", "2a", 0, 0, 0], ["Se", "4i", 0.1989, 0, 0.2084], ["Se", "4i", 0.4918, 0, 0.2428]], "relaxed_in": "r²SCAN+rVV10", "starting_structure": "a calculated one from the Alexandria database"}, "ground_state": {"method": "r²SCAN+rVV10", "program": "dft", "energy_above_hull_meV_per_atom": 0, "magnetic_order": "none"}, "notes_on_the_results": {"notes": ["Without the coupling, neither edge is a threefold level that lies clear of the other bands, so no split-off energy is given.", "The remaining notes are on the crystal's structure and ground state.", "Its Ce comes out tetravalent, with no moment, which is doubtful in a compound without N, O, F or Cl: in our tests Ce was trivalent in all 30 such compounds that had a gap and a measured structure, though most of their formulas ask for that. So the real crystal, if it exists, may have moments on Ce, and then a narrower gap or none, whatever the method's usual error."]}, "run_times": {"this_property": ["r²SCAN single point, 2 runs (9 atoms): 15 s (48 k-points) and 37 s (200 k-points) on 4 vCPUs (Intel Xeon).", "r²SCAN single point with band energies (9 atoms, 108 k-points, bands at 179 k-points): 21 s on 16 vCPUs (Intel Xeon).", "r²SCAN single point with band energies (9 atoms, 108 k-points, bands at 28 k-points): 31 s on 4 vCPUs (Intel Xeon).", "r²SCAN+SOC single point with band energies (9 atoms, 80 k-points, with a search for the band edges over many further k-points): 17 s on 16 vCPUs (Intel Xeon).", "Together these used 16 vCPU-minutes."]}}